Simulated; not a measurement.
{"formula": "NiPt6Sn", "space_group": "P4/mmm", "property": "magnetocrystalline anisotropy and orbital moments", "method": {"name": "r²SCAN with spin–orbit coupling, in the projected form, by second variation, summed by tetrahedra", "program": "dft", "known_error": "On 20 ferromagnetic metals in our tests, given their measured structures and orders, it had the measured easy direction for 16 and the anisotropy constant within a factor of two for 10, but another order can reverse its sign. r²SCAN has no unique form for spins that can tilt. On 60 random magnets with small cells, in the DFT code but with smearing, older PAW data and coarser k-meshes, the spin–orbit part in its multicollinear form, which we trust less, differed from the projected form's by a median of 21%, and had the other sign for 6. In the projected form, second variation came within 10% of self-consistent runs for 56 of the 58 of those that had both."}, "notes": ["In the calculated order, spins are opposed in half of the Ni–Ni pairs at 3.96 Å and in all at 5.60 Å. The real crystal's pattern can be another.", "With so heavy an element, second variation can be a third off a self-consistent result.", "The anisotropy is for 0 K, and includes the dipolar energy. We haven't tested the orbital moments against measurements.", "An element's sites are numbered as they come in the structure.", "The remaining notes are on the crystal's structure and ground state.", "r²SCAN can give a metal moments that are too large, or that the real one lacks, and can choose the wrong order."], "caution": "The crystal's structure or ground state is in some doubt; see the notes after the results.", "structure": {"cell": {"a": 3.957, "c": 7.872}, "sites": [["Ni", "1a", 0, 0, 0], ["Pt", "1c", 0.5, 0.5, 0], ["Pt", "1d", 0.5, 0.5, 0.5], ["Pt", "4i", 0, 0.5, 0.2382], ["Sn", "1b", 0, 0, 0.5]], "relaxed_in": "r²SCAN", "starting_structure": "a calculated one from the Alexandria database"}, "values": {"anisotropy_constant_MJ_per_m3": 0.039, "anisotropy_energy_meV_per_magnetic_atom": 0.03, "easy_axis": "c", "hard_axis": "a", "direction_is_clear_of_the_k_point_error": false, "orbital_moments_μB": {"spins along c": {"Ni": 0.038, "Pt3": 0.0}, "spins along b": {"Ni": 0.04, "Pt3": 0.009}}}, "ground_state": {"method": "r²SCAN", "program": "dft", "energy_above_hull_meV_per_atom": 44, "magnetic_order": "antiferromagnetic"}, "notes_on_the_results": {"notes": ["Spin–orbit coupling is added to the collinear state by second variation. In r²SCAN the spin moments within atomic spheres are Ni ±1.35 μB.", "The easiest direction comes out as c. Spins along b cost 0.0303 meV per magnetic atom more, and along a, the hardest, 0.0854. The barrier between the first two is K = 0.039 MJ/m³, to within about 0.047 from the k-points and how they are summed. K is too near its error, so which direction is easier isn't settled. The order has less symmetry than the crystal, and this is for the domain whose spins are reversed by the shortest step along b and kept by that along a.", "In meV per magnetic atom, the energy along b less that along c is made of −0.047 from spin–orbit coupling in second variation with smearing, +0.072 from removing the smearing and +0.005 from the dipolar fields between the atoms (without a sample's shape). Half the change in each element's spin–orbit energy is Ni +0.039, Pt −0.001, Sn +0.024. That splits what two elements cause together equally between them, and would add up to the first part if second order were exact. Here the shares add up to +0.062, which is far from it, so they are at best a rough guide to which element causes the anisotropy.", "Orbital moments are means over a site's atoms, projected on orthogonalised (Löwdin) atomic orbitals, in second variation, and positive where parallel to the atom's spin.", "The dipolar part is summed over the spin density of the run without spin–orbit coupling. It leaves out each atom's field on itself, taking an atom to be all the points that lie nearest to it.", "In its projected form, r²SCAN sees the spin density only along the direction that is being tested, so a tilt of the spins away from that direction has no exchange field.", "By the DFT code's own check, second variation's spin–orbit part may be off even in sign, through terms of higher order in the coupling or too coarse a k-mesh.", "By the DFT code's own check, the state without spin–orbit coupling may be unstable. No lower one was sought, and it could have another anisotropy.", "The finest k-mesh has 4,050 points. The directions' energies are summed on it by tetrahedra, which have no smearing but converge more slowly with the k-mesh. The density, the spin and orbital moments and the elements' shares have a Gaussian smearing of 0.1 eV. The PAW data and the cutoff, of 627 eV, are the defaults of the DFT code.", "The remaining notes are on the crystal's structure and ground state.", "In its magnetic order, a distortion strains the crystal by up to 0.9% and shifts atoms by up to 0.04 Å, which is averaged out in the structure that is given."]}, "run_times": {"this_property": ["r²SCAN single point (16 atoms, 150 k-points, spin-polarised): 55 s on 8 vCPUs (Intel Xeon).", "NumPy and SciPy, dipolar sum over the spin density: 7 s on 8 vCPUs (Intel Xeon).", "r²SCAN single point with force-theorem magnetic anisotropy, continued from the converged state, 2 runs (16 atoms, 150 k-points, spin-polarised): 6.5 min (1,200-point k-mesh for the non-self-consistent bands) and 14 min (4,050-point k-mesh for the non-self-consistent bands) on 8 vCPUs (Intel Xeon).", "Together these used 2.8 vCPU-hours."]}}